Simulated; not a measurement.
{"formula": "La2PdPtZn4", "space_group": "Amm2", "property": "surface energy and work function", "of": {"face": "(1 0 2)", "terminations": ["half a plane of La, with La at 0.87 Å, Zn at 1.55 Å and Pt at 1.78 Å beneath it as cut", "half a plane of La, with Zn at 0.70 Å and PdZn at 0.96 Å beneath it as cut"]}, "method": {"name": "r²SCAN on a slab", "program": "dft", "known_error": "In our r²SCAN tests, work functions were 0.2 eV too low on average and up to 0.7 (37 faces of 16 crystals), and five elements' mean surface energies within 21% of measurement; compounds' are untested."}, "notes": ["The surface stress is rough: in our test on one face of a metal, it went from 0.8 to 1.9 N/m with the mesh and the thickness.", "The cut leaves half of one plane on each side, and a face that ends in a whole plane can have very different values.", "The slab's two sides differ, so its energy and stress are their means, and any pair of numbers is in the order of the terminations.", "The slab is bare and stoichiometric. A learned potential (PET-OMat) chose its cut and starting positions, from which r²SCAN relaxed it, with its middle held. A reconstruction may have been missed, and no other thickness was tried.", "The values leave out spin–orbit coupling."], "values": {"mean_surface_energy_J_per_m2": 1.22, "work_function_eV": [2.58, 3.46], "mean_tensile_surface_stress_averaged_over_directions_N_per_m": 1.1, "outer_atoms_move_out_from_slab_middle_A": [{"La": -0.14}, {"La": -0.11}]}, "structure": {"cell": {"a": 7.308, "b": 4.361, "c": 9.996}, "sites": [["La", "2a", 0, 0, 0], ["La", "2b", 0.5, 0, 0.1442], ["Pd", "2a", 0, 0, 0.2824], ["Pt", "2b", 0.5, 0, 0.8596], ["Zn", "4c", 0.1897, 0, 0.7148], ["Zn", "4c", 0.3086, 0, 0.4279]], "relaxed_in": "r²SCAN", "starting_structure": "a calculated one from the Open Quantum Materials Database", "slab": {"atoms": 48, "thickness_A": 12.4, "surface_cell": {"a": 4.36, "b": 17.71, "gamma": 90.0}}}, "ground_state": {"method": "r²SCAN", "program": "dft", "energy_above_hull_meV_per_atom": 12, "magnetic_order": "none"}, "notes_on_the_results": {"notes": ["The cut breaks 23.3 La–Zn (3.16 to 3.37 Å), 7.8 Zn–Zn (3.00 to 3.17 Å), 5.2 La–Pd (3.08 Å), 3.9 La–Pt (2.84 to 3.06 Å), 2.6 La–La (3.93 Å), 2.6 Pd–Zn (2.68 Å) and 2.6 Pt–Zn (2.69 Å) bonds per nm², for the two new faces together.", "Another cut of this face gives 1.19 J/m², as the mean of its two sides."]}, "run_times": {"this_property": ["The learned potential PET-OMat, first guess at the structure, which DFT may not use (8 atoms): 10 s on 4 vCPUs (Intel Xeon).", "The learned potential PET-OMat, screening and relaxations of candidate slabs, 3 runs (at most 112 atoms): from 44 s (1 face) to 3.5 min (13 faces) on 16 vCPUs, summing to 5.0 min.", "r²SCAN relaxation in a fixed cell, 5 runs (cell with vacuum): from 30 s (16 atoms, 81 k-points, 5 steps) to 2.6 min (48 atoms, 27 k-points, 5 steps) on 16 vCPUs (AMD EPYC), summing to 5.7 min.", "r²SCAN single point, 10 runs: from 18 s (8 atoms, 1,352 k-points) to 2.4 min (48 atoms, 52 k-points, cell with vacuum) on 16 vCPUs, summing to 11 min.", "Together these used 5.8 vCPU-hours.", "These runs were for 5 cuts of its faces together."]}}